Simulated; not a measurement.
{"formula": "AgAu2Zn", "space_group": "Cmmm", "property": "optical response and colour of a metal", "method": {"name": "r²SCAN", "program": "dft", "known_error": "In our tests on 21 metals, its reflectance near 633 nm missed the measured one by 4 percentage points in the median, but by 19 to 28 in copper, TiN and AuAl₂, and in an earlier test by 38 in VN."}, "notes": ["The spectrum is that of independent particles, without local fields or spin–orbit coupling. The free electrons' damping isn't calculated, but taken as 0.1 eV. The transitions between bands are smeared by 0.1 eV, and their lifetimes, which would smooth peaks and dips, are left out.", "A reflectance is a flat surface's at normal incidence, and the colour is that of its mirror reflection in daylight. They and ε are means over polarisations. The film is free-standing and has that mean ε, and the sunlight is AM1.5G. The sphere is far smaller than the wavelength, and a value for a range is a mean over photon energy.", "r²SCAN puts the filled d bands of Ag and Au too high, so any transitions from them begin too low, in a true metal by some tenths of an eV.", "The lowest plasmon is taken as the first energy at which ε₁ rises through zero with an ε₂ under 2, or under 5 if that zero is sharp."], "structure": {"cell": {"a": 5.758, "b": 7.752, "c": 2.979}, "sites": [["Ag", "2a", 0, 0, 0], ["Au", "4f", 0.25, 0.25, 0.5], ["Zn", "2b", 0.5, 0, 0]], "relaxed_in": "r²SCAN", "starting_structure": "a calculated one from the Alexandria database"}, "values": {"unscreened_plasma_energy_of_free_electrons_eV": 7.99, "least_unscreened_plasma_energy_over_polarisations_eV": 7.51, "polarisation_of_plasmon_and_onset": "none, as they are those of the mean ε", "lowest_plasmon_eV": null, "interband_onset_eV": null, "reflectance_percent": {"450 nm": 55, "550 nm": 75, "633 nm": 83, "650 nm": 85}, "permittivity_at_633_nm": {"ε1": -16, "ε2": 6.7}, "interband_ε2": {"0.5 eV": 109, "0.75 eV": 50, "1 eV": 25, "1.25 eV": 12, "1.5 eV": 8.0, "2 eV": 5.9, "3 eV": 7.7, "5 eV": 4.1}, "plasmonic_quality_−ε1/ε2_at_633_nm": 2.3, "colour_CIELAB": {"L*": 89, "a*": 0, "b*": 16, "C*": 16}, "sunlight_absorbed_by_an_opaque_piece_percent": 19, "daylight_through_a_10_nm_film_percent": 42, "width_of_hyperbolic_range_eV": 0.0, "absorption_of_a_small_sphere_in_water_um2_per_um3": {"400 to 700 nm": 25, "700 to 1350 nm": 1.3}, "mean_interband_ε2_from_800_to_2500_nm": 34}, "ground_state": {"method": "r²SCAN", "program": "dft", "energy_above_hull_meV_per_atom": 36, "magnetic_order": "none"}, "notes_on_the_results": {"notes": ["The free electrons' plasma energy is 7.99 eV (8.2 along a, 8.3 along b and 7.5 along c). The mean ε₁ first rises through zero at 6.30 eV, but with an ε₂ of 3.6 that is too damped to count as a plasmon. With such a loss a zero counts only if its width is under a fifth of its energy, and this one's width is more than that energy. The mean ε has no plasmon up to 23 eV.", "Up to 8 eV, the mean ε₂ of the transitions between bands has a local peak of 7.8 at 2.9 eV. It is already over 1 at 0.3 eV, the lowest energy that is looked at, so no onset is given.", "At 633 nm, depending on the polarisation, it reflects 86% along a, 82% along b and 82% along c, a contrast of 4 points.", "The absorption of a small sphere of it in water has no strong, clear peak between 0.5 and 5 eV, but rises to 98 μm² per μm³ by 5 eV. The sphere's plasmon needs ε₁ near −3.5 and a small ε₂.", "From 6.66 eV to 7.35 eV, ε₁ is negative for one polarisation and positive for another, and that is the widest of several such stretches. But to count as hyperbolic it has to be larger in size than ε₂ in both, and no such range is 0.05 eV wide. Within that stretch it comes nearest at 6.90 eV, where ε is −0.08 + 3.6i along a, 0.04 + 3.6i along b and 0.07 + 3.4i along c.", "The remaining notes are on the crystal's structure and ground state.", "The crystal lies 36 meV per atom above another structure of this formula, one built by analogy with a form of CuAgAu₂, in space group P4/mmm."]}, "run_times": {"this_property": ["r²SCAN single point with independent-particle optics (4 atoms, 864 k-points, 216-point k-mesh for the optics, 57 bands, k·p interpolation between the k-points): 42 s on 4 vCPUs (Intel Xeon)."]}}